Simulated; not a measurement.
{"formula": "ErS2", "space_group": "P4/nmm", "property": "Seebeck coefficient against doping and temperature", "of": {"carriers": "holes"}, "method": {"name": "Boltzmann equation at a constant relaxation time, on r²SCAN's bands with spin–orbit coupling", "program": "VASP 6.6.1 and BoltzTraP2 26.3.1", "known_error": "In our tests on six undoped semimetals at 300 K, it had the wrong sign in four, and missed the measured coefficients by 9 to 177 μV/K. In later tests with our DFT code on ScAs and WSi₂, whose bands overlap by over 1 eV, it had the right signs, and missed their small coefficients by up to 7 μV/K. Our only test on a doped crystal whose bands overlap by over 0.1 eV in r²SCAN was Cu₃SbSe₄, which is really a semiconductor, and there it missed measured coefficients by up to 340 μV/K."}, "notes": ["The bands are VASP's, with its own PAW files, since our DFT code can't give spin–orbit coupling with the PAW files that we made to hold 4f in the core. So their gap without the coupling can differ from the ground state's.", "Each mass is that of one parabolic band with as many holes and the same conductivity or Seebeck coefficient. Those are of the holes alone, and count the undoped crystal's own among them. The Seebeck mass is null where no such band was found.", "While one sign of carrier conducts, the coefficient depends on how the relaxation time changes with energy, and not on its length. The second set of values has scattering in proportion to the density of states, which in doped crystals missed measurements by more, nearly always falling short, and sometimes had the wrong sign. Among undoped semimetals it had the measured sign in CoSi, NbP, NbAs, TaAs and ScAs, but on r²SCAN's bands not in Fe₂VAl.", "Doping only moves the Fermi level in the static crystal's bands, which is crude at 10²¹ per cm³. Phonon drag and polarons are left out, and whether the crystal can be so doped or so heated isn't calculated.", "The remaining notes are on the crystal's structure and ground state.", "A real form can lie above another if it is made at high pressure or temperature. DFT can also misrank two forms, as r²SCAN puts rutile above anatase, and hcp Co above bcc.", "Er is calculated as trivalent, with its 4f electrons held in the core, so their moment and levels are left out. Its PAW file is pslibrary's, regenerated with an added f projector that was set by agreement with VASP."], "caution": "Some of these results are doubtful; see the notes after them.", "structure": {"origin_choice": 2, "cell": {"a": 3.825, "c": 7.849}, "sites": [["Er", "2c", 0.25, 0.25, 0.2733], ["S", "2a", 0.75, 0.25, 0], ["S", "2c", 0.25, 0.25, 0.6317]], "relaxed_in": "r²SCAN", "starting_structure": "a calculated one from the Materials Project"}, "values": {"net_doping_per_cm3": [1e+18, 1e+19, 1e+20, 1e+21], "seebeck_coefficient_microvolt_per_K": {"300 K": [1, 1, 1, 0], "600 K": [1, 1, 1, 0], "900 K": [1, 1, 1, 0]}, "seebeck_coefficient_with_scattering_by_density_of_states_microvolt_per_K": {"300 K": [2, 2, 2, 0], "600 K": [3, 3, 3, 1], "900 K": [4, 4, 4, 1]}, "seebeck_coefficient_by_axis_microvolt_per_K": {"a": {"300 K": [1, 1, 1, 0], "600 K": [1, 1, 1, 0], "900 K": [1, 1, 1, 0]}, "c": {"300 K": [10, 10, 10, 13], "600 K": [18, 18, 19, 24], "900 K": [20, 20, 22, 34]}}, "conductivity_over_relaxation_time_1e18_per_ohm_m_s": {"300 K": [630, 630, 630, 640], "600 K": [630, 630, 630, 630], "900 K": [630, 630, 630, 630]}, "conductivity_over_relaxation_time_by_axis_1e18_per_ohm_m_s": {"a": {"300 K": [940, 940, 950, 950], "600 K": [940, 940, 950, 950], "900 K": [940, 940, 940, 950]}, "c": {"300 K": [1.9, 1.9, 1.9, 2.3], "600 K": [1.9, 1.9, 1.9, 2.3], "900 K": [2.0, 2.0, 2.0, 2.4]}}, "undoped_seebeck_coefficient_microvolt_per_K": {"300 K": 1, "600 K": 1, "900 K": 1}, "undoped_seebeck_coefficient_with_scattering_by_density_of_states_microvolt_per_K": {"300 K": 2, "600 K": 3, "900 K": 4}, "undoped_seebeck_coefficient_by_axis_microvolt_per_K": {"a": {"300 K": 1, "600 K": 1, "900 K": 1}, "c": {"300 K": 10, "600 K": 18, "900 K": 20}}, "undoped_conductivity_over_relaxation_time_1e18_per_ohm_m_s": {"300 K": 630, "600 K": 630, "900 K": 630}, "undoped_conductivity_over_relaxation_time_by_axis_1e18_per_ohm_m_s": {"a": {"300 K": 940, "600 K": 940, "900 K": 940}, "c": {"300 K": 1.9, "600 K": 1.9, "900 K": 2.0}}, "undoped_carriers_of_each_sign_per_cm3": {"300 K": 4.5e+21, "600 K": 4.5e+21, "900 K": 4.5e+21}, "fermi_level_below_the_valence_band_top_eV": {"300 K": [2.4, 2.4, 2.42, 2.55], "600 K": [2.4, 2.4, 2.42, 2.55], "900 K": [2.4, 2.4, 2.42, 2.55]}, "conductivity_mass_in_electron_masses": {"300 K": [0.41, 0.41, 0.41, 0.42], "600 K": [0.41, 0.41, 0.41, 0.42], "900 K": [0.41, 0.41, 0.41, 0.43]}, "seebeck_mass_in_electron_masses": {"300 K": [null, null, 0.4, null], "600 K": [0.35, 0.35, 0.35, 0.31], "900 K": [0.34, 0.34, 0.34, 0.31]}, "highest_power_factor_over_relaxation_time_1e10_W_per_m_K2_s": {"300 K": 0.042, "600 K": 0.06, "900 K": 0.1}, "doping_at_that_power_factor_per_cm3": {"300 K": 2e+20, "600 K": 1e+17, "900 K": 1e+17}, "seebeck_coefficient_at_that_power_factor_microvolt_per_K": {"300 K": 1, "600 K": 1, "900 K": 1}, "overlap_of_these_bands_eV": 4.78}, "ground_state": {"method": "r²SCAN", "program": "our DFT code", "energy_above_hull_meV_per_atom": 94, "magnetic_order_without_4f_moments": "none"}, "notes_on_the_results": {"notes": ["The undoped crystal's own electrons and holes change the coefficient by 10 μV/K or more up to 10²⁰ per cm³ at 300 K, up to 10²¹ at 600 K and up to 10²¹ at 900 K, and the second set's often at heavier doping and lower temperature too. Those values hang on the overlap, and on giving electrons and holes the same relaxation time. r²SCAN can close a real gap.", "The bands have an overlap of 4.78 eV, against an overlap of 4.76 eV without spin–orbit coupling. A narrow gap or an overlap can change much with the method, and these results with it. The 4f electrons of Er are held in the core. That leaves out their moments, which would scatter the carriers, and their levels, which may lie in the gap and trap them.", "Within 0.3 eV of their top, the valence bands have maxima at a point near k = (0.5, 0.5, 0.08) (2 valleys), at a point near k = (0.5, 0.5, 0.25) (2 valleys, 0.01 eV lower) and at a point near k = (0.5, 0.5, 0.42) (2 valleys, 0.01 eV lower). Here k is in the reciprocal axes of the conventional cell. Valleys with a barrier of under 15 meV between them count as one.", "BoltzTraP2 interpolated the bands from 786 k-points that symmetry leaves distinct, and misses further points in and around the overlap by about 7 meV.", "If the real crystal has a gap, even HSE06 may leave it too narrow or closed, since the structure was relaxed without one, which can move the bonds that set it.", "The undoped values hang on the overlap, and the coefficient above all on the assumption that electrons and holes have the same relaxation time.", "The values without an axis are for grains of all orientations side by side. It can conduct under 5% as well along c as it does at best, so the coefficient there is of little use, and a few carriers of the other sign can set it.", "The highest power factor is sought among the dopings of 10¹⁷ to 10²¹ per cm³ that give the coefficient the carriers' own sign, and leave the Fermi level within 0.5 eV of the overlap. At 600 and 900 K it is still rising at one of those limits. At 300, 600 and 900 K its coefficient is under 100 μV/K in size, so the carriers' own conduction of heat would leave a poor thermoelectric.", "The remaining notes are on the crystal's structure and ground state.", "Another structure of this formula, one from OQMD in space group C2/m, lies 86 meV per atom below the crystal."]}, "run_times": {"this_property": ["VASP, r²SCAN single point, 2 runs (6 atoms): 17 s (75 k-points, light settings) and 60 s (384 k-points) on 4 vCPUs (Intel Xeon).", "VASP, r²SCAN single point with band energies (6 atoms, 384 k-points, bands at 121 k-points): 1.8 min on 4 vCPUs (Intel Xeon).", "VASP, r²SCAN+SOC single point with band energies, 4 runs (6 atoms, 432 k-points): from 5.8 min (bands at 50 k-points) to 22 min (bands at 257 k-points) on 16 vCPUs (AMD EPYC), summing to 65 min.", "BoltzTraP2, band interpolation and Boltzmann transport (6 atoms, 30 bands, 786 irreducible k-points): 36 s on 4 vCPUs (AMD EPYC).", "BoltzTraP2, band interpolation and search for valleys (6 atoms, 30 bands, 786 irreducible k-points): 22 s on 4 vCPUs (AMD EPYC).", "Together these used 18 vCPU-hours."]}}